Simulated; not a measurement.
{"formula": "MnRh3Zn4", "space_group": "P4/mmm", "property": "orbital make-up of the electronic states", "method": {"name": "r²SCAN, with Löwdin's projections of the states", "program": "our DFT code", "known_error": "In our tests on 61 crystals, our DFT code and VASP agreed within 0.05 eV on a centre and 1 point on a share nine times in ten, but another choice of orbitals often changes a share by 10 to 60% of itself, and typically moves a centre by 0.1 eV, or by 0.3 for an early metal's d and 0.7 for a metal's p."}, "notes": ["Our DFT code projects the states on free atoms' orbitals, made orthogonal by Löwdin's method, and our own script averages over energy, so counts and shares are approximate.", "A shell's centre is the mean energy of the middle 80% of its filled states, over all its element's atoms, and its marks are the means around their 10% and 90% points. Its count includes its share of the bonds, so a formally empty shell has one too.", "In our tests against measurement (in arXiv:1505.05245 and arXiv:2007.11150), r²SCAN put the d states of Zn and Cd 1.6 to 3.2 eV too high.", "Energies are from the Fermi level, and states are counted down to −12 eV, or −17 for Zn 3d. A shell may have gaps between its marks, so its centre is a mean and needn't be a level. Weight in a distant band can pull a mark far out, and the centre too.", "Densities of states are of both spins, and are converged to about 5%, except beside narrow peaks and in dips. Those at the Fermi level are averaged over about 0.1 eV, so beside a steep edge they take in its tail.", "The rest of the states lies in shells that aren't named, such as most elements' outer s, or in no orbital, as between the atoms. Most metals' empty p shells aren't projected on, so their neighbours' counts and shares take in part of that weight.", "The remaining notes are on the crystal's structure and ground state.", "r²SCAN can give a metal moments that are too large, or that the real one lacks, and can choose the wrong order."], "caution": "The crystal's structure or ground state is in some doubt; see the notes after the results.", "structure": {"cell": {"a": 3.062, "c": 11.56}, "sites": [["Mn", "1a", 0, 0, 0], ["Rh", "1b", 0, 0, 0.5], ["Rh", "2g", 0, 0, 0.2443], ["Zn", "2h", 0.5, 0.5, 0.1308], ["Zn", "2h", 0.5, 0.5, 0.3756]], "relaxed_in": "r²SCAN", "starting_structure": "a calculated one from the Alexandria database"}, "values": {"filled_shells": {"Mn 3d": {"electrons_per_atom": 5.7, "centre_eV": -3.3, "lower_mark_eV": -5.1, "upper_mark_eV": -1.5}, "Rh 4d": {"electrons_per_atom": 8.7, "centre_eV": -2.09, "lower_mark_eV": -4.8, "upper_mark_eV": -0.6}, "Zn 3d": {"electrons_per_atom": 10.0, "centre_eV": -7.06, "lower_mark_eV": -7.6, "upper_mark_eV": -6.2}}, "states_at_the_fermi_level_per_eV_per_atom": 0.35, "mean_states_per_eV_per_atom_in_ranges_from_the_fermi_level": {"−1.5 to 0 eV": 0.99, "−0.3 to 0 eV": 0.39, "0 to 0.3 eV": 0.37, "0 to 1.5 eV": 0.41}, "shares_at_the_fermi_level_percent": {"Rh 4d": 59, "Mn 3d": 11, "Zn 3d": 2, "the rest": 28}, "states_at_the_fermi_level_per_eV_per_atom_of_its_element": {"Mn 3d": 0.32, "Rh 4d": 0.56, "Zn 3d": 0.014}}, "ground_state": {"method": "r²SCAN", "program": "our DFT code", "energy_above_hull_meV_per_atom": 52, "magnetic_order": "ferromagnetic", "kind_of_order_is_decided_in_this_method": false}, "notes_on_the_results": {"notes": ["Within 1.5 eV of the Fermi level the density of states, per eV and atom and averaged over about 0.1 eV, is highest (1.41) at −0.70 eV. Within 1.5 eV of the Fermi level it is lowest (0.30) at +1.05 eV.", "The remaining notes are on the crystal's structure and ground state.", "The magnetic order is undecided, since the lowest states are too close to rank with confidence."]}, "run_times": {"this_property": ["Our DFT code, r²SCAN single point with density of states (8 atoms, 432 k-points, 2,646-point k-mesh for the density of states, spin-polarised): 35 s on 16 vCPUs (AMD EPYC)."]}}